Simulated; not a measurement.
{"film": "amorphous Ga–Zn oxide (Ga:Zn = 5:1)", "defect": "an oxygen vacancy", "method": "Plane-wave PAW DFT in VASP 6.6.1, with the potentials In_d, Ga_d_GW, Zn, O and H, at 450 eV, in a periodic amorphous cell of about 72 metal atoms, made self-consistent at the one k-point (¼, ¼, ¼). Each run begins with a rough one in PBEsol, which in a charged cell gives a BRMIX warning, as it starts from neutral atoms. Every run is a single point at a structure that r²SCAN relaxed in our DFT code, in a cell that a learned potential had quenched. A defect's structure is a minimum from a search about one site. It needn't be the lowest there, nor its charge the stable one. The cell has one defect for about 100 O, and a uniform background cancels any charge. Its O are matched to the perfect film's by the least movement, which also names any vacant site, and a distance from the defect is from the nearest of that site and its H. r²SCAN and LAK are meta-GGAs, and HSE06 is a screened hybrid. A quadrupole coupling, as NMR sees it, is C_Q = eQV_zz/h, where V_zz is the largest principal value in size of the electric field gradient at the nucleus, with the atoms at rest and no spin. η is that tensor's asymmetry, from 0 to 1, and near 1 the sign of C_Q means little. Q is 2.85783 for ²H, −25.58 for ¹⁷O, 772 for ¹¹⁵In, 107 for ⁷¹Ga and 122 for ⁶⁷Zn, in mb (Pyykkö, Mol. Phys. 116, 1328, 2018), the last good to 8%. The cores are frozen, so their polarisation is left out. The atoms described are any H, any hydroxyl's O, the nearest metal to any H on metal and, where electrons are trapped, the nearby metal or pair of metals whose spheres gain most s electrons in r²SCAN. Beside an H, those must also match the metals that hold the electrons in our DFT code. If that leaves no O or no metal, the most changed one is added, which is that within 4 Å whose 1s level the defect moves most, up or down. In, Ga and Zn count as bonded to O within 2.65, 2.35 and 2.5 Å, and to H within 2.45, 2.2 and 2.25, and H to O within 1.3.", "film's_making": "The film is modelled by 8 cubic, periodic and stoichiometric cells of 174 atoms, with no surface and no hydrogen of their own. A learned potential cooled each from a melt, at 10 K/ps from 1,900 to 700 K, at no pressure. r²SCAN relaxed the cells to zero pressure, though a cube keeps a shear stress of about 1 GPa, and aged them: it put a vacancy (neutral, and +2) or a proton at each O, or a hydride beside each metal atom, relaxed, undid that and relaxed again, and kept any form that was over 0.04 eV lower with no O–O or metal–metal bond. A wider search can still find lower ones. A sputtered or ALD film isn't made so, and its structure may differ.", "known_errors": "Against PySCF's r²SCAN with all electrons in 11 small molecules, the gradients at In, Ga and Zn were on average 10 to 12% too small with the usual potentials, and 2 to 4% with semicore ones, which free the next s and p shells. With either they were about 4% too small at O, and 3% too large at H. In four cells of amorphous InGaZnO₄, semicore potentials raised In's by 10%, Ga's by 9% and Zn's by 4%. No value here is corrected for that. In five defects' cells with the usual potentials, a cutoff of 600 eV or four k-points moved an element's in r²SCAN by under 1% on average. No larger cell was tried, and no second code has repeated a film.", "lab_check": "Against seven measured couplings of Zn, Ga and O in crystalline oxides and hydroxides, r²SCAN's median miss was 20%, which misses our bar of 15%, LAK's 20% and HSE06's 18%. r²SCAN's were 20 to 26% too small at three Ga, 43% at the one Zn, and up to 17% too large at three O. With semicore potentials, which we tried afterwards, its median miss was 18%. We found none at In or H, or in a film.", "series": "Quadrupole couplings: oxygen vacancies in amorphous Ga–Zn oxide (Ga:Zn = 5:1)", "cell": {"name": "cell 8, site 146", "atoms_with_no_defect": "Ga60 Zn12 O102", "side_Å": 12.8, "film's_density_g/cm³": 5.2}, "charge": "0", "metals_about_the_vacant_site_in_the_perfect_film": "Ga2Zn", "atoms_within_4_Å_of_the_defect_or_described_below,_by_their_numbers_in_this_cell,_xyz_in_Å": "the vacant site: 0.00 0.00 0.00; Ga 24: 0.76 0.84 0.60; Zn 67: 0.89 -1.58 -0.34; Ga 7: -2.13 0.80 -0.83; O 79: -1.37 -0.47 -1.98; O 85: -0.68 1.98 1.32; O 109: -2.78 0.12 0.72; O 86: 1.92 2.20 -0.13; Ga 35: -1.82 0.57 2.23; O 121: -0.90 -0.95 2.70; O 143: 1.70 0.94 2.31; O 149: -1.34 2.47 -1.21; O 81: -0.54 -2.98 -0.91; O 112: 2.50 -1.33 -1.57; O 80: 0.65 1.18 -3.14; Zn 68: 0.90 -0.57 3.29; Zn 65: 1.38 2.51 -1.98; O 96: 3.32 -0.97 1.04; Ga 34: -0.95 0.31 -3.63; O 130: 1.89 -3.23 0.57; Ga 15: -1.06 3.71 0.23; Ga 5: 3.49 0.71 1.70; Ga 55: -2.33 -1.99 -2.57", "nuclei": [{"nucleus": "¹⁷O of atom 79", "is": "the most changed O within 4 Å", "neighbours_(and_how_many_O_each_metal_has)": "Ga at 1.87 Å (4 O), Ga at 1.88 Å (5 O), Ga at 1.89 Å (4 O)", "from_the_defect_Å": 2.45, "in_the_perfect_film": "Ga at 1.85 Å (4 O), Ga at 1.85 Å (4 O), Ga at 1.89 Å (5 O)", "moved_from_there_Å": 0.22, "in_the_perfect_film_in_r²SCAN": {"C_Q_MHz": 5.73, "η": 0.17}, "C_Q_MHz": {"r²SCAN": 5.05, "LAK": 4.83, "HSE06": 5.17}, "η": {"r²SCAN": 0.52, "LAK": 0.54, "HSE06": 0.52}}, {"nucleus": "⁷¹Ga of atom 24", "is": "a metal with a share of the trapped electrons", "neighbours": "O at 1.93, 1.95 and 1.97 Å; nearest metal Zn at 2.60 Å", "from_the_defect_Å": 1.29, "in_the_perfect_film": "O at 1.79, 1.81, 1.84 and 1.88 Å; nearest metal Ga at 2.71 Å", "moved_from_there_Å": 0.56, "s_electrons_gained_in_r²SCAN": 0.13, "in_the_perfect_film_in_r²SCAN": {"C_Q_MHz": -18.4, "η": 0.89}, "C_Q_MHz": {"r²SCAN": -29.0, "LAK": -30.5, "HSE06": -30.1}, "η": {"r²SCAN": 0.18, "LAK": 0.17, "HSE06": 0.19}}, {"nucleus": "⁶⁷Zn of atom 67", "is": "a metal with a share of the trapped electrons", "neighbours": "O at 2.05, 2.08 and 2.13 Å; nearest metal Ga at 2.60 Å", "from_the_defect_Å": 1.84, "in_the_perfect_film": "O at 1.97, 2.00, 2.02 and 2.09 Å; nearest metal Ga at 3.12 Å", "moved_from_there_Å": 0.2, "s_electrons_gained_in_r²SCAN": 0.05, "in_the_perfect_film_in_r²SCAN": {"C_Q_MHz": 23.2, "η": 0.2}, "C_Q_MHz": {"r²SCAN": 17.5, "LAK": 18.2, "HSE06": 18.0}, "η": {"r²SCAN": 0.42, "LAK": 0.46, "HSE06": 0.46}}], "other_atoms_within_4_Å": {"columns": "the atom (and its neighbours), its distance from the defect in Å, C_Q in MHz in the perfect film in r²SCAN, the same here in r²SCAN, LAK and HSE06, and η here in r²SCAN", "rows": ["Ga 7 (4 O, was 5 O) 2.43 12.2 -16.4 -16.6 -17.3 0.93", "O 85 (Ga3Zn, was Ga2Zn) 2.48 -2.83 3.37 3.20 3.44 0.87", "O 109 (Ga2Zn) 2.87 6.13 5.97 5.54 6.19 0.36", "O 86 (Ga2Zn, was Ga3) 2.92 3.55 4.59 4.33 4.67 0.75", "Ga 35 (4 O) 2.93 38.9 32.2 32.4 32.9 0.54", "O 121 (Ga2Zn) 3.00 5.42 5.23 4.93 5.42 0.44", "O 143 (Ga2Zn2) 3.02 2.49 2.61 2.49 2.65 0.60", "O 149 (Ga3, was Ga3Zn) 3.06 1.63 3.78 3.53 3.93 0.23", "O 81 (Ga2Zn) 3.17 5.55 4.86 4.73 4.93 0.35", "O 112 (Ga2Zn) 3.24 5.67 5.93 5.54 6.09 0.48", "O 80 (Ga2Zn) 3.42 4.77 5.38 4.95 5.58 0.28", "Zn 68 (4 O) 3.45 13.3 10.2 10.3 10.3 0.28", "Zn 65 (4 O) 3.48 31.8 16.4 16.9 16.9 0.76", "O 96 (Ga3) 3.62 3.67 4.55 4.29 4.73 0.22", "Ga 34 (5 O, was 4 O) 3.77 -18.5 14.2 14.3 14.5 0.84", "O 130 (Ga2Zn) 3.78 5.23 5.22 4.81 5.43 0.37", "Ga 15 (5 O) 3.86 27.5 9.9 10.0 10.2 0.60", "Ga 5 (4 O, was 5 O) 3.95 -20.1 36.9 37.0 38.1 0.51", "Ga 55 (4 O) 4.00 19.6 23.1 23.1 23.8 0.29"]}, "run_times": ["r²SCAN ground state, with core levels and field gradients, in VASP, 2 runs (173 to 174 atoms): 518 to 838 s each on 16 vCPUs (AMD EPYC, Intel Xeon).", "LAK ground state, with core levels and field gradients, in VASP (173 atoms): 608 s on 16 vCPUs (AMD EPYC).", "HSE06 ground state, with core levels and field gradients, in VASP (173 atoms): 4,109 s on 16 vCPUs (AMD EPYC)."]}